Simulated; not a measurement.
{"formula": "Cd2Zn2TeSe3", "space_group": "C2", "property": "Raman spectrum", "method": {"name": "harmonic modes at Γ, from force constants by displacements in r²SCAN+rVV10, and Born charges and Raman tensors by perturbation theory in r²SCAN, with Placzek's formula for a powder's areas at 532 nm and 300 K, off resonance", "program": "The DFT code, with our own scripts for the modes, their symmetries and their areas", "known_error": "In our tests on 40 insulators, half of 110 measured Raman lines were met within 1.4%, and nine in ten within 7%; the line of largest area was the one that is measured strongest in 8 of 10 crystals (whose spectra we took from memory), and no efficiency was set against a measured one."}, "notes": ["Strongest means of largest area. Widths aren't calculated, and a narrow line may stand taller.", "Only a few kinds of bond are examined in naming a mode's motion, so it may also stretch others.", "Stability away from Γ wasn't calculated.", "The values leave out spin–orbit coupling.", "The remaining notes are on the crystal's structure and ground state.", "The gap in r²SCAN+rVV10 is typically 20 to 30% too narrow, by our tests.", "With spin–orbit coupling a gap in r²SCAN+rVV10 is usually too narrow, so it needn't be nearer the real one than the gap without."], "caution": "Some of these results are doubtful; see the notes after them.", "structure": {"cell": {"a": 13.194, "b": 6.001, "c": 6.009, "beta": 116.52}, "sites": [["Cd", "4c", 0.1294, 0, 0.869], ["Zn", "4c", 0.1299, 0.5229, 0.3917], ["Te", "2a", 0, 0.2897, 0], ["Se", "2b", 0, 0.7364, 0.5], ["Se", "4c", 0.2499, 0.2645, 0.7224]], "relaxed_in": "r²SCAN+rVV10", "starting_structure": "a calculated one from the Open Quantum Materials Database"}, "values": {"lines_allowed_by_symmetry": 21, "strongest_line_cm-1": 61, "strongest_line_percent_of_area": 35, "strongest_line_efficiency_1e-9_per_cm_per_sr": 290, "total_efficiency_1e-9_per_cm_per_sr": 820, "lines": [{"frequency_cm-1": 46, "symmetry": "A", "area_percent_of_strongest": null, "kinetic_energy_and_motion": "Cd 56%, Se 22%"}, {"frequency_cm-1": 47, "symmetry": "B", "area_percent_of_strongest": null, "kinetic_energy_and_motion": "Cd 53%, Se 21%"}, {"frequency_cm-1": 60, "symmetry": "A", "area_percent_of_strongest": 10, "kinetic_energy_and_motion": "Cd 56%, Se 19%, Zn 18%"}, {"frequency_cm-1": 61, "symmetry": "B", "area_percent_of_strongest": 100, "kinetic_energy_and_motion": "Cd 40%, Zn 30%, Se 20%"}, {"frequency_cm-1": 74, "symmetry": "B", "area_percent_of_strongest": 7, "kinetic_energy_and_motion": "Zn 39%, Te 24%, Cd 19%"}, {"frequency_cm-1": 75, "symmetry": "A", "area_percent_of_strongest": 12, "kinetic_energy_and_motion": "Zn 47%, Se 33%, Cd 19%"}, {"frequency_cm-1": 146, "symmetry": "A", "area_percent_of_strongest": 59, "kinetic_energy_and_motion": "Cd 57%, Te 24%, Zn 17%"}, {"frequency_cm-1": 147, "symmetry": "B", "area_percent_of_strongest": 16, "kinetic_energy_and_motion": "Cd 49%, Zn 29%"}, {"frequency_cm-1": 152, "symmetry": "B", "area_percent_of_strongest": 3, "kinetic_energy_and_motion": "Te 50%, Cd 28%"}, {"frequency_cm-1": 160, "symmetry": "A", "area_percent_of_strongest": 18, "kinetic_energy_and_motion": "Se 40%, Zn 24%, Te 23%"}, {"frequency_cm-1": 166, "symmetry": "B", "area_percent_of_strongest": 2, "kinetic_energy_and_motion": "Se 60%, Te 18%"}, {"frequency_cm-1": 167, "symmetry": "A", "area_percent_of_strongest": 5, "kinetic_energy_and_motion": "Zn 39%, Se 30%, Cd 30%"}, {"frequency_cm-1": 173, "symmetry": "B", "area_percent_of_strongest": 1, "kinetic_energy_and_motion": "Se 61%, Te 25%"}, {"frequency_cm-1": 177, "symmetry": "A", "area_percent_of_strongest": 4, "kinetic_energy_and_motion": "Se 64%, Cd 29%"}, {"frequency_cm-1": 181, "symmetry": "B", "area_percent_of_strongest": 4, "kinetic_energy_and_motion": "Se 59%, Cd 26%"}, {"frequency_cm-1": 186, "symmetry": "A", "area_percent_of_strongest": 16, "kinetic_energy_and_motion": "Zn 43%, Se 40%"}, {"frequency_cm-1": 193, "symmetry": "B", "area_percent_of_strongest": 6, "kinetic_energy_and_motion": "Se 51%, Zn 44%; stretches Zn–Se"}, {"frequency_cm-1": 197, "symmetry": "B", "area_percent_of_strongest": 2, "kinetic_energy_and_motion": "Se 60%, Zn 28%; stretches Zn–Se"}, {"frequency_cm-1": 204, "symmetry": "A", "area_percent_of_strongest": 6, "kinetic_energy_and_motion": "Se 59%, Zn 40%; stretches Zn–Se"}, {"frequency_cm-1": 208, "symmetry": "A", "area_percent_of_strongest": 4, "kinetic_energy_and_motion": "Se 59%, Zn 37%; stretches Zn–Se"}, {"frequency_cm-1": 214, "symmetry": "B", "area_percent_of_strongest": 8, "kinetic_energy_and_motion": "Se 60%, Zn 39%; stretches Zn–Se"}], "optical_modes_by_where_symmetry_allows_them": {"Raman and infrared": "10A + 11B"}, "mean_electronic_permittivity": 6.86}, "ground_state": {"method": "r²SCAN+rVV10", "program": "dft", "energy_above_hull_meV_per_atom": 25, "magnetic_order": "none"}, "notes_on_the_results": {"notes": ["Its lines under 50 cm⁻¹ aren't counted among the strongest, in the shares or in the efficiencies. They lie close to the laser's own line, and their areas go nearly as the inverse square of an unsure frequency. As calculated, and in percent of the strongest line above 50 cm⁻¹, those areas are under 1 at 46 and 7 at 47 cm⁻¹.", "In the vibration at 61 cm⁻¹, with the largest move of an atom taken as 0.1 Å, the first-order changes of length include −0.02 to +0.02 Å for Zn–Se (2.45 to 2.46 Å long), −0.03 to +0.03 Å for Cd–Se (2.64 to 2.66 Å long) and −0.02 to +0.02 Å for Cd–Te (2.79 Å long).", "With a least direct gap of only 1.27 eV in r²SCAN+rVV10, the Raman strengths are rough, and in our test a gap of 1.2 eV gave ZnO the wrong strongest line. They grow fast as a gap narrows, so any error in the gap shows in them, and a laser of 2.33 eV that is near the real gap, or above it, gives other strengths, by resonance.", "Polar modes are given at their transverse frequencies, with only the Raman area that is scattered within about 15 cm⁻¹ of those. Their longitudinal and oblique waves scatter at other frequencies, up to 233 cm⁻¹, and are left out of the lines, the total and the shares."]}, "run_times": {"this_property": ["r²SCAN+rVV10 finite-difference Γ-point phonons with their ground state (8 atoms, 120 k-points): 8 s on one H100 GPU.", "r²SCAN DFPT permittivity and Born charges with their ground state (8 atoms, 120 k-points, 8×8×8 k-mesh for the density and further k-points of its own for the field's response): 3.5 min on 16 vCPUs (Intel Xeon).", "r²SCAN DFPT Raman tensors and χ⁽²⁾ with their ground state (8 atoms, 4×4×4 k-mesh, 9×9×9 k-mesh for the density and further k-points of its own for the field's response): 25 min on 16 vCPUs (AMD EPYC).", "Together these used 7.7 vCPU-hours and 8 s of an H100."]}}